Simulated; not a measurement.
{"reaction": "[BaMe2]2 → 2 BaMe2", "what": "Splitting the dimer of dimethylbarium, in the gas", "ligands": {"Me": "methyl"}, "about": "Each species is calculated as one uncharged molecule in vacuum, in its lowest form found, whatever its form in a real solid, liquid or vapour. Molecules are chosen to fill series, and some have never been made.", "series": ["Splitting the dimer of MMe2, in the gas", "Splitting the dimer of BaZ2, in the gas"], "method": {"program": "The DFT code, in Gaussian basis sets, with all electrons and scalar relativity (X2C).", "structures": "Shapes, conformers and spins were searched with the learned potential OrbMol-v2. The lowest few of each spin were then relaxed in PBE0-D3(BJ), which also gave the harmonic vibrations. That used x2c-TZVPPall on C and H, and the energies' basis on other atoms.", "energies": "Single points on those structures, each with a search for lower electronic states, in x2c-TZVPPall (quadruple zeta from K on) with added diffuse functions, and with no counterpoise correction. Open shells are unrestricted, and so is a singlet where that lowers it. Each species has the spin that is lowest in ωB97M-V, which is the main method. ωB97M(2) is a double hybrid.", "CCSD(T)": "On restricted Hartree–Fock orbitals, in x2c-TZVPPall, plus MP2's change on going to x2c-QZVPPall with added diffuse functions. Hf to Hg instead have cc-pwCVTZ-PP and cc-pwCVQZ-PP, with core potentials. The valence is correlated, with any shells just under it, and the rest is frozen. It isn't extrapolated to a complete basis.", "thermal_terms": "An ideal gas at 1 bar, of rigid rotors with PBE0-D3(BJ)'s unscaled harmonic vibrations. The entropy of modes under about 100 cm⁻¹ is damped by Grimme's formula. Only one conformer counts, so entropies and free energies of floppy molecules are rough. All the methods share these terms, and the spin–orbit shift.", "charges_and_bond_orders": "Intrinsic charges and spin populations come from the DFT code's own form of intrinsic atomic orbitals, and bond orders are Wiberg–Mayer indices in similar orbitals.", "spin_orbit_coupling": "Its shift is that of self-consistent two-component PBE0, in a triple-zeta basis with spin–orbit core potentials on heavy atoms. A light degenerate radical has its first-order lowering instead, and a free F, Cl or Br atom has its hydride's shift plus that lowering (an atom's from the DFT code's built-in PBE atom)."}, "check_against_measurements": "This reaction counts as unchecked, as the check had too few cases like it. On 20 measured enthalpies of splitting dimers (halides of Li, Na, K, Al, Ga, In, Sn and Fe, and Al2Me6), ωB97M-V is off by a mean of 5 kJ/mol (3.1%), and passes the marks that were set beforehand.", "check_of_the_search": "Of 139 random reactions that were searched again, with 2.5 times the effort and other random starts, 0 of 263 species and 2 of 32 saddles came out over 4 kJ/mol lower. The largest fall in a barrier was 41 kJ/mol (13%). The reaction enthalpies moved by a mean of 0.1 kJ/mol (0.04%). That leaves out 1 whose repeat hadn't ended.", "products_less_reactants": {"enthalpy_at_298_K_kJ_per_mol": {"ωB97M-V": 208.5, "PBE0-D3(BJ)": 195.2, "r²SCAN-D4": 201.2, "ωB97M(2)": 211.3, "CCSD(T)": 208.6}, "agreement": "The 5 values agree on its sign. They span 16 kJ/mol, or 8% of ωB97M-V's.", "its_parts_kJ_per_mol": {"ωB97M-V electronic energy": 216.5, "spin–orbit shift": 0.1, "PBE0-D3(BJ) zero-point energy": -12.0, "heating to 298 K": 4.0}, "PBE0-D3(BJ)_entropy_at_298_K_J_per_mol_K": 219, "ωB97M-V_Gibbs_energy_at_1_bar_kJ_per_mol": {"298 K": 143, "500 K": 101, "700 K": 60}, "D3(BJ)_dispersion's_part_of_PBE0's_value_kJ_per_mol": 22.1}, "ceilings_on_the_rate": {"method": "A rough ceiling, as no path was searched: the equilibrium constant, times the rate at which the two products would rejoin if every collision of hard spheres 5 Å across did so, and at most kT/h. A barrier to rejoining, a change of spin or the need to line up makes the real rate lower, perhaps by powers of ten. It's the forward rate alone, in the high-pressure limit, so a small molecule at a reactor's pressure can be far slower, and a surface far faster. The rates aren't checked against measurements, and an error of 10 kJ/mol changes one 8-fold at 300 °C. The methods share their entropies, whose error can be tenfold too, and isn't in the spread.", "200 °C": {"log10_of_the_rate_per_s": {"ωB97M-V": -2.4, "PBE0-D3(BJ)": -1.0, "r²SCAN-D4": -1.6, "ωB97M(2)": -2.7, "CCSD(T)": -2.4}, "spread_across_methods_in_powers_of_ten": 1.8, "in_ωB97M-V": {"set_by": "the products' parting", "ΔH_kJ_per_mol": 207, "log10_of_the_prefactor_of_exp(−ΔH/RT)_per_s": 20.4}}, "300 °C": {"log10_of_the_rate_per_s": {"ωB97M-V": 1.4, "PBE0-D3(BJ)": 2.7, "r²SCAN-D4": 2.1, "ωB97M(2)": 1.2, "CCSD(T)": 1.4}, "spread_across_methods_in_powers_of_ten": 1.5, "in_ωB97M-V": {"set_by": "the products' parting", "ΔH_kJ_per_mol": 206, "log10_of_the_prefactor_of_exp(−ΔH/RT)_per_s": 20.2}}, "400 °C": {"log10_of_the_rate_per_s": {"ωB97M-V": 4.1, "PBE0-D3(BJ)": 5.2, "r²SCAN-D4": 4.7, "ωB97M(2)": 3.9, "CCSD(T)": 4.1}, "spread_across_methods_in_powers_of_ten": 1.3, "in_ωB97M-V": {"set_by": "the products' parting", "ΔH_kJ_per_mol": 205, "log10_of_the_prefactor_of_exp(−ΔH/RT)_per_s": 20.0}}}, "species": [{"species": "[BaMe2]2", "name": "dimethylbarium dimer", "formula": "C4H12Ba2", "spin": "singlet", "starts_relaxed": {"by the learned potential": 56, "by DFT, until clearly higher": 5}, "in_PBE0-D3(BJ)": {"bonds_to_the_centre": [{"ligand": "Me", "count": 4, "binds": "bridging", "distances_Å": {"Ba–C": [2.756, 2.851]}, "sum_of_those_bonds'_orders": 0.43, "ligand's_intrinsic_charge_e": -0.92}], "angles_degrees": {"C–Ba–C": [72, 110, 116]}, "distance_between_the_centres_Å": 3.087, "bond_order_between_the_centres": 0.06, "centre's_charge_e": {"intrinsic": 1.84, "Bader": 1.39}, "dipole_moment_D": 0.01, "highest_filled_level_eV": -4.84, "orbital_gap_eV": 3.91, "zero_point_energy_kJ_per_mol": 346.7, "entropy_at_298_K_J_per_mol_K": 498, "strongest_harmonic_infrared_bands_[cm⁻¹,km/mol]": [[279, 200], [452, 100], [2940, 267], [3009, 198], [3024, 217]], "atoms_Å": "Ba 0.000 0.000 0.000; C -0.106 2.317 -1.488; H 0.778 2.749 -0.993; H -0.992 2.685 -0.946; H -0.152 2.837 -2.460; C 0.067 -2.357 -1.424; H 0.067 -2.910 -2.379; H 0.976 -2.709 -0.910; H -0.795 -2.771 -0.876; Ba -0.041 -0.044 -3.086; C -2.357 -0.107 -1.596; H -2.881 -0.105 -0.625; H -2.727 -1.016 -2.099; H -2.785 0.756 -2.132; C 2.315 0.065 -1.662; H 2.863 0.109 -0.705; H 2.733 -0.818 -2.171; H 2.669 0.953 -2.212"}}, {"species": "BaMe2", "name": "dimethylbarium", "formula": "C2H6Ba", "spin": "singlet", "starts_relaxed": {"by the learned potential": 16, "by DFT, until clearly higher": 1}, "in_PBE0-D3(BJ)": {"bonds_to_the_centre": [{"ligand": "Me", "count": 2, "distances_Å": {"Ba–C": 2.619}, "bond_order": 0.47, "relaxed_force_constant_N_per_m": 87, "ligand's_intrinsic_charge_e": -0.89}], "angles_degrees": {"C–Ba–C": [108]}, "centre's_charge_e": {"intrinsic": 1.78, "Bader": 1.43}, "dipole_moment_D": 6.71, "highest_filled_level_eV": -4.89, "orbital_gap_eV": 3.57, "zero_point_energy_kJ_per_mol": 167.3, "entropy_at_298_K_J_per_mol_K": 359, "strongest_harmonic_infrared_bands_[cm⁻¹,km/mol]": [[276, 60], [328, 158], [2964, 126], [3036, 130], [3052, 86]], "atoms_Å": "Ba 0.000 0.000 0.000; C 1.343 1.688 -1.486; H 2.132 2.184 -0.904; H 1.845 1.214 -2.343; H 0.721 2.491 -1.909; C 1.026 0.038 2.409; H 0.314 0.364 3.182; H 1.401 -0.942 2.742; H 1.879 0.729 2.467"}}], "notes_on_the_results": {"remarks": ["The dimer is bridged by 4 Me."]}, "run_times": ["search over shapes, conformers and spins, with the learned potential OrbMol-v2, 2 runs (9 to 18 atoms): 17 to 123 s each on 4 vCPUs (AMD EPYC).", "PBE0-D3(BJ) relaxations and vibrations, in the DFT code (18 atoms): 1,067 s on 8 vCPUs (AMD EPYC).", "single points in four functionals, with PBE0's charges and bond orders, in the DFT code (18 atoms): 284 s on 8 vCPUs (AMD EPYC).", "PBE0-D3(BJ) relaxations and vibrations, in the DFT code (9 atoms): 118 s on 4 vCPUs (AMD EPYC).", "single points in four functionals, with PBE0's charges and bond orders, in the DFT code (9 atoms): 154 s on 4 vCPUs (AMD EPYC).", "PBE0 single points without and with spin–orbit coupling, in the DFT code (18 atoms): 10 s on 8 vCPUs (AMD EPYC).", "CCSD(T) in a triple-zeta basis, and MP2 in a quadruple-zeta one, in the DFT code (18 atoms): 532 s on 32 vCPUs (AMD EPYC).", "PBE0 single points without and with spin–orbit coupling, in the DFT code (9 atoms): 10 s on 4 vCPUs (AMD EPYC).", "CCSD(T) in a triple-zeta basis, and MP2 in a quadruple-zeta one, in the DFT code (9 atoms): 18 s on 16 vCPUs (AMD EPYC)."]}